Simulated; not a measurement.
{"formula": "Na2Ti3O7", "space_group": "P2_1/m", "property": "refractive index and optical absorption", "method": {"name": "r²SCAN by independent particles, moved to HSE06's gap, without excitons, local fields, phonons or spin–orbit coupling", "program": "dft", "known_error": "In our tests on 54 crystals with direct gaps over 1.2 eV, it missed the refractive index measured below the gap by 3% on average, while Abbe numbers were about a quarter too high, and absorption near the edge was often only half the measured."}, "notes": ["The onsets share the error of HSE06's gap. In our tests on 35 oxides of early transition metals to which it gave over 4 eV, HSE06's gap was always wider than the measured one, mostly an edge of absorption, by 1.0 eV on average.", "The remaining notes are on the crystal's structure and ground state.", "In a wide-gap oxide of Ti, V, Nb, Ta, Mo or W, the gap in r²SCAN is typically 0 to 15% below the measured edge of absorption, by our tests."], "values": {"refractive_index_at_long_wavelengths": 2.02, "electronic_permittivity": 4.06, "refractive_index_at_589_nm": 2.07, "refractive_index_at_589_nm_by_polarisation": {"along b": 2.03, "at 33° from a": 2.07, "at 22° from c": 2.11}, "birefringence_at_long_wavelengths": 0.075, "birefringence_at_589_nm": 0.078, "abbe_number": 26, "onset_of_direct_absorption_at_1_per_μm_eV": 4.85, "onset_above_band_gap_eV": 0.03, "onset_of_direct_absorption_at_10_per_μm_eV": 5.14, "direct_absorption_at_589_nm_per_μm": 0, "efficiency_of_an_ideal_solar_cell_0.5_μm_thick_by_direct_absorption_percent": 0.0}, "structure": {"cell": {"a": 8.553, "b": 3.785, "c": 9.135, "beta": 101.77}, "sites": [["Na", "2e", -0.001, 0.25, 0.1583], ["Na", "2e", 0.1818, 0.25, 0.5872], ["Ti", "2e", 0.5309, 0.25, 0.28], ["Ti", "2e", 0.6474, 0.25, 0.9851], ["Ti", "2e", 0.7496, 0.25, 0.676], ["O", "2e", 0.3034, 0.25, 0.3169], ["O", "2e", 0.415, 0.25, 0.0436], ["O", "2e", 0.5152, 0.25, 0.7534], ["O", "2e", 0.6497, 0.25, 0.4625], ["O", "2e", 0.7188, 0.25, 0.1878], ["O", "2e", 0.8255, 0.25, 0.909], ["O", "2e", 0.9446, 0.25, 0.6536]], "relaxed_in": "r²SCAN", "starting_structure": "a measured one from the Crystallography Open Database"}, "ground_state": {"method": "r²SCAN", "program": "dft", "energy_above_hull_meV_per_atom": 8, "magnetic_order": "none"}, "notes_on_the_results": {"notes": ["Every transition is moved up by 1.26 eV, which makes the least direct gap 4.85 eV, as in HSE06. The band gap in HSE06 is 4.81 eV, and without phonons nothing is absorbed between the two.", "The transition across r²SCAN's least direct gap, at Γ, is weak: its Kane energy 2|p|²/m is 0.59 eV, as a mean over polarisations. The first transition at that point whose mean Kane energy is 1 eV or more lies 0.55 eV higher.", "Some polarisation reaches 1 per μm at 4.85 eV, and at 5.13 eV all of them do, a spread of 0.28 eV. The first polarisation lies along b and the last nearly perpendicular to the bc plane, 90° apart.", "Up to 12 eV, the mean ε₂, smoothed, has peaks of 6.5 at 6.0 eV, 6.1 at 6.7 eV and 5.7 at 9.2 eV."]}, "run_times": {"this_property": ["HSE06 single point with band energies (24 atoms, 30 k-points, bands at 7 k-points): 38 s on 16 vCPUs (AMD EPYC).", "r²SCAN single point with independent-particle optics, 2 runs (24 atoms, 60 k-points): 30 s (1 k-point for the optics, 70 empty bands) and 9.1 min (96 empty bands) on 4 vCPUs (AMD EPYC).", "Together these used 49 vCPU-minutes."]}}